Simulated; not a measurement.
{"formula": "Ca5MoN5", "space_group": "Pbcm", "property": "magnetic moments under pressure", "method": {"name": "r²SCAN, from cells of slightly less and more volume with the shape and atoms relaxed, at 0 K", "program": "dft", "known_error": "In our tests of r²SCAN on three strongly magnetic metals, the net moment's fall with pressure was within 12% of the measured one in two of them, but three times too small in YFe₂, and in 29 crystals whose d ln m/d ln V was 1 or more, another meta-GGA found no magnetic order in half, and typically differed by a factor of two in the rest."}, "notes": ["The remaining notes are on the crystal's structure and ground state.", "r²SCAN can give a metal moments that are too large, or that the real one lacks, and can choose the wrong order."], "caution": "The crystal's structure or ground state is in some doubt; see the notes after the results.", "structure": {"cell": {"a": 6.061, "b": 17.007, "c": 6.802}, "sites": [["Ca", "4c", 0.0259, 0.25, 0], ["Ca", "4d", 0.1909, 0.0856, 0.25], ["Ca", "4d", 0.4756, 0.7371, 0.25], ["Ca", "8e", 0.2739, 0.5754, 0.0063], ["Mo", "4d", 0.2888, 0.408, 0.25], ["N", "4d", -0.0267, 0.9651, 0.25], ["N", "4d", 0.1394, 0.6664, 0.25], ["N", "4d", 0.4999, 0.4873, 0.25], ["N", "8e", 0.3496, 0.1547, 0.5261]], "relaxed_in": "r²SCAN", "starting_structure": "a guess, made by putting other elements into another crystal's structure, and relaxing or resizing it with learned potentials"}, "values": {"log_moment_slope_with_log_volume": 0.03, "hydrostatic_bulk_modulus_GPa": 91.1}, "ground_state": {"method": "r²SCAN", "program": "dft", "energy_above_hull_meV_per_atom": 9, "magnetic_order": "ferromagnetic", "kind_of_order_is_decided_in_this_method": false}, "notes_on_the_results": {"notes": ["With 2% less and more volume (steps of 0.02 in ln V), and the shape and atoms relaxed, in the same magnetic order, the pressure changes by +1.91 and −1.74 GPa, which is a bulk modulus of 91.1 GPa. Each 1% of volume changes a by 0.35%, b by 0.29% and c by 0.35%.", "The integral of the spin density's size, which is 0.09 μB per atom, changes by −0.07% when squeezed and by +0.07% when stretched, so d ln m/d ln V is 0.03. The net moment doesn't change.", "The remaining notes are on the crystal's structure and ground state.", "The magnetic order is undecided, since a rougher run with opposed spins, which are slight within the atomic spheres, ended near or below parallel spins and wasn't followed up.", "The ground state's bands, in r²SCAN, touch or overlap only slightly, and that functional can close a real gap."]}, "run_times": {"this_property": ["r²SCAN relaxation in a fixed cell, 6 runs (44 atoms, 120 k-points, spin-polarised): from 81 s (2 steps) to 3.6 min (6 steps) on 16 vCPUs (AMD EPYC), summing to 13 min."]}}